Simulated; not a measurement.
{"what": "the Cl 2p, Ge 2p and O 1s XPS lines at a defect", "defect": "a dangling bond on Ge, backed by two Ge and one O", "passivant": "Cl", "place": "0.3 Å into the Ge from interface 2, the lower (001) face of Ge under HfO₂", "stack": "HfO₂ on Ge(001)", "series": ["XPS lines: one dangling bond's passivants (at H105, a dangling bond on Ge, backed by two Ge and one O) in a stack of HfO₂ on Ge(001), by the passivant", "XPS lines: Cl on the dangling bonds in a stack of HfO₂ on Ge(001)"], "model": "The clean cell has 215 atoms and is 11.4 × 11.4 Å in the plane. It repeats 15 Å of Ge and 13 Å of amorphous HfO₂, with no vacuum. The cell is a periodic stack of 15 Å of Ge(001), at its own r²SCAN lattice in the plane, and 13 Å of amorphous HfO₂, of about 10.0 g/cm³. The channel's two faces have 24 Ge–O and 4 Ge–H bonds, and 2 Ge–Ge between their own atoms. The film has just enough oxygen to close every shell. The learned potentials NEP89 and PET-MAD melted the film and cooled it over about 160 ps, with restraints that kept the faces' chosen bonds, the layers and a small dipole, and kept it from crystallising. It was chosen from several such quenches for a clean gap and a weak field in the channel, in r²SCAN. r²SCAN made and undid 12 defects in it, to let it settle, and relaxed its atoms and its period. A real interface has many local structures, and this is only one model.", "method": "XPS binding energies by ΔSCF in VASP 6.6.1, with plane waves to 420 eV and PAW potentials, in the screened hybrid HSE06, the meta-GGA r²SCAN and the GGA PBEsol, each self-consistent. A binding energy is the total energy with one core electron taken from one atom, less the ground state's, with the atoms held. The valence electrons relax about the hole. The hole is spherical and has no spin, and the other core electrons are frozen, so there are no multiplets, spin–orbit splittings, satellites or widths. The structures were relaxed beforehand in our DFT code's HSE06. The runs have the one k-point (¼, ¼, ¼). The electron leaves the cell, and the hole's periodic images are removed by this study's own solution of Komsa and Pasquarello's model, with the layers' calculated optical permittivities. That leaves a lone hole at its nearest interface, with the thick layer on each side going on for ever, and with any layer of under 8.5 Å between them as it is. No layer has free carriers. The defect has the lowest form that a search found near its site, from starts that were built by rule or proposed by learned potentials. It's named as it was built, and its bonds show what it became. Only a few of the added and near atoms have a hole. Most near ones were picked for a bond to an added atom or for the largest change of their potential in our DFT code, so they aren't typical. Each charge has the spin that a search for lower electronic states found in our DFT code, and keeps it with the hole. Of the charges that stayed at the defect, those given are up to three that HSE06 has lowest as the Fermi level crosses the gap of Ge, with the one at its top, and the neutral one of a bare O vacancy. None under −4 was tried, and those over +4 only for some impurities and added protons. The defect's own images are removed by that model too, with static permittivities, and its cell is lined up with the clean stack at the far atoms. The PAW files are Cl_GW, Ge_d_GW, H, Hf_sv_GW and O. VASP's warning from BRMIX comes once, as a charged cell's run starts from neutral atoms' densities, and is harmless there. Where mixing didn't settle, a run went on by direct minimisation, and any error from FEXCP is that first try's.", "known_errors": "Against measurements, this study's HSE06 values (r²SCAN's at metals) were off on average by 0.32 eV (28.4%) in 55 shifts of atoms at interfaces or defects (with the right sign in 50 of the 51 of 0.3 eV or more), 0.33 eV (12.1%) in 16 shifts between layers (with the right sign in 16 of the 16 of 0.3 eV or more) and 0.42 eV (42% of a typical shift of 1 eV) in 38 lines counted from another element's or from a metal's Fermi level. Our marks are 25% with nine right signs in ten for each of the first two groups, and 0.5 eV for the third. By those, the first misses. Without GeO₂'s values, whose miss led us to change Ge's PAW file, the first group was 0.29 eV (26.6%) off, and the first misses. 49 more measured values have no calculated one. A measured peak's assignment to a bonding is itself often inferred, and some were measured on another shell, as Ga's and Ge's 3d. Of the shifts in the first two groups, Ge's 5 were 0.70 eV (39%) off, too small; O's 12 were 0.50 eV (32.1%) off. As a test of the frozen core, HSE06's shifts between gas molecules were set against all-electron ΔSCF in PySCF: Cl 2p was, on average over 2 shifts, 0.04 eV (4%) too large; Ge 2p was, on average over 4 shifts, 0.04 eV (1%) too large; O 1s was, on average over 15 shifts, 0.02 eV (1%) off. In r²SCAN, a cell of twice the area moved six shifts in three clean stacks by up to 0.04 eV (4% of a shift of 1 eV), and a 4 × 4 mesh of k-points by up to 0.01. A shift between two layers includes this model's interface dipole. Its error can only be judged from the band offsets, which have the functional's own error too. In our DFT code's HSE06 its barrier for holes from Ge into amorphous HfO₂, as a mean over its interfaces, is 0.86 eV (32%) under the median of 6 laboratories' measurements, which span 0.6 eV. Over this study's defects the size checks average 0.02, 0.03 and 0.07 eV at charges 0, ±1 and ±2 (about 9, 3 and 6% of the initial-state changes), though far-reaching forms have none. At ±3 and ±4, where few have one, the correction for the defect's images averages 0.4 eV (25%). No higher charge has one, so those are the least sure. ", "conventions": "A shift is positive where the binding energy is higher, and counts from a layer's mean line in the clean stack: Ge 2p from that of the Ge and O 1s from that of the amorphous HfO₂. A mean line is that of the layer's regular inner atoms, with their mean initial state and the mean screening of up to three of them. A shift's initial-state part is that of the core's Kohn–Sham level in the ground state, and its final-state part is the rest, which comes from how the hole is screened. Each binding energy is calculated as a difference from the same line in a gas, and put on an absolute scale by the measured Cl 2p₃/₂ at 207.22 eV in HCl (as given in Jolly, Lawrence Berkeley Laboratory report LBL-2565, 1974, on an old scale that is probably about 0.2 eV low) and O 1s at 539.9 eV in H₂O (as given in Huang, J. Chem. Theory Comput., 20, 7990, 2024). A shift uses no measured value. The valence edge of Ge is its bulk's, at the layer's middle in the clean stack, in each functional's own bands, and a crystal's includes spin–orbit coupling. Its distance from this cell's last filled level is our DFT code's, with r²SCAN's for PBEsol. A measurement from the Fermi level is higher by that level's height over the edge. An IAO charge is an atom's charge in our DFT code's intrinsic atomic orbitals, in HSE06, without the hole. Atoms keep their numbers in the clean stack. A depth counts from the plane that divides two layers, which an interface's own atoms can lie on either side of. Interface 1 is the upper (001) face of Ge under HfO₂. Interface 2 is the lower (001) face of Ge under HfO₂. Added atoms follow the last. A change is an atom's binding energy with the defect, less its own in the clean stack. Places in Å count from the defect's centre, with z across the layers.", "mean_lines_of_the_clean_stack": [{"line": "Ge 2p", "layer": "Ge", "inner_atoms": 56, "of_which_a_hole_counts_in_the_mean": 1, "shift_eV": "the zero", "Ge 2p binding energy from the valence edge of Ge, less that of gaseous GeH₄ from the vacuum, eV": {"HSE06": -7.51, "r²SCAN": -7.42, "PBEsol": -7.19}, "standard_deviation_of_their_initial_state_shifts_in_PBEsol_eV": 0.07, "slope_of_the_layer's_initial_state_shifts_along_z_in_PBEsol_eV_per_nm": -0.14, "part of the line that is screening by the other layers, in the continuum model, eV": 0.02}, {"line": "O 1s", "layer": "amorphous HfO₂", "inner_atoms": 52, "of_which_a_hole_counts_in_the_mean": 3, "shift_eV": "the zero", "O 1s binding energy from the valence edge of Ge, eV": {"HSE06": 529.29, "r²SCAN": 529.55, "PBEsol": 529.93}, "standard_deviation_of_their_initial_state_shifts_in_PBEsol_eV": 0.22, "slope_of_the_layer's_initial_state_shifts_along_z_in_PBEsol_eV_per_nm": 0.1, "part of the line that is screening by the other layers, in the continuum model, eV": -0.09}], "the_same_atoms_in_the_clean_stack": [{"atom": "Ge3", "place": "0.4 Å into the Ge from interface 2", "bonds_angstrom": {"H105": 1.52, "O100": 1.878, "Ge11": 2.463, "Ge16": 2.499}, "iao_charge": 0.54, "Ge 2p shift, eV": {"HSE06": 0.76, "r²SCAN": 0.74, "PBEsol": 0.65}, "parts_of_PBEsol's_shift_eV": {"initial_state": 0.28, "final_state": 0.37}}, {"atom": "O168", "place": "2.1 Å into the amorphous HfO₂ from interface 2", "bonds_angstrom": {"Hf149": 1.954, "Hf182": 2.012}, "bond_angles_degrees": [152], "iao_charge": -0.79, "O 1s shift, eV": {"HSE06": -0.74, "r²SCAN": -0.71, "PBEsol": -0.7}, "parts_of_PBEsol's_shift_eV": {"initial_state": -0.48, "final_state": -0.22}}], "with_the_defect": [{"charge": "0", "net_spin_moment_mu_B": 0, "Fermi levels at which our DFT code's HSE06 has it lowest of the charges that stayed at the defect, in eV over the valence edge of Ge where that layer comes nearest, in a gap of 0.67 eV": [0.0, 0.67], "place": "0.1 Å into the amorphous HfO₂ from interface 2", "new_bonds_angstrom": {"Ge3–Cl216": 2.11}, "atoms_with_a_hole": [{"atom": "Cl216", "which": "added", "place": "0.9 Å into the amorphous HfO₂ from interface 2", "bonds_angstrom": {"Ge3": 2.11}, "iao_charge": -0.16, "Cl 2p₃/₂ binding energy from the valence edge of Ge, eV": {"HSE06": 198.34, "r²SCAN": 198.55, "PBEsol": 198.74}}, {"atom": "Ge3", "which": "bonded to the added Cl", "place": "0.8 Å into the Ge from interface 2", "bonds_angstrom": {"O100": 1.862, "Cl216": 2.11, "Ge11": 2.453, "Ge16": 2.487}, "iao_charge": 0.64, "Ge 2p shift, eV": {"HSE06": 1.13, "r²SCAN": 1.08, "PBEsol": 0.94}, "parts_of_PBEsol's_shift_eV": {"initial_state": 0.57, "final_state": 0.37}, "change_eV": {"HSE06": 0.37, "r²SCAN": 0.34, "PBEsol": 0.29}, "parts_of_PBEsol's_change_eV": {"initial_state": 0.29, "final_state": 0.0}}, {"atom": "O168", "which": "3.6 Å from the defect's centre", "place": "2.5 Å into the amorphous HfO₂ from interface 2", "bonds_angstrom": {"Hf149": 1.952, "Hf182": 2.014}, "bond_angles_degrees": [166], "iao_charge": -0.8, "O 1s shift, eV": {"HSE06": -1.16, "r²SCAN": -1.12, "PBEsol": -1.07}, "parts_of_PBEsol's_shift_eV": {"initial_state": -0.76, "final_state": -0.31}, "change_eV": {"HSE06": -0.42, "r²SCAN": -0.41, "PBEsol": -0.37}, "parts_of_PBEsol's_change_eV": {"initial_state": -0.28, "final_state": -0.09}}], "near_atoms_angstrom": {"Ge3": [-0.64, 0.18, 0.82], "Cl216": [0.64, -0.18, -0.82], "O100": [-1.69, 1.44, -0.06], "Ge11": [1.13, 1.22, 2.16], "Ge16": [-1.78, -1.8, 1.81], "O209": [-0.42, -2.76, -1.64], "Hf185": [-1.75, 2.26, -2.13], "O168": [2.39, -1.01, -2.45], "O114": [-1.13, 0.74, -3.34], "Ge2": [2.53, 2.57, 0.65], "O104": [3.33, 1.55, -0.47], "Hf149": [1.42, -2.7, -2.34], "O213": [0.17, 2.87, -2.59], "Ge6": [-2.88, 2.63, 0.74], "O106": [2.53, -3.37, -0.79], "Hf182": [3.67, 0.53, -2.22], "O161": [2.35, 1.55, -3.39], "Ge17": [-0.2, 2.57, 3.65], "Ge24": [-3.09, -0.35, 3.35]}, "PBEsol's initial-state changes of the near atoms' lines, with no hole, eV": {"Ge3 2p": 0.29, "O100 1s": 0.0, "Ge11 2p": 0.04, "Ge16 2p": 0.06, "O209 1s": -0.3, "Hf185 4f": 0.12, "O168 1s": -0.28, "O114 1s": -0.03, "Ge2 2p": 0.05, "O104 1s": 0.01, "Hf149 4f": -0.05, "O213 1s": -0.01, "Ge6 2p": -0.04, "O106 1s": 0.01, "Hf182 4f": -0.03, "O161 1s": -0.01, "Ge17 2p": 0.0, "Ge24 2p": 0.03}}], "agreement_of_the_functionals_on_the_changes": {"margin": 0.1, "all methods": {"on_each_atom's_sign": {"agree": 2, "disagree": 0}, "on_each_pair's_order": {"agree": 1, "disagree": 0}}, "r²SCAN against HSE06": {"on_each_atom's_sign": {"agree": 2, "disagree": 0}, "on_each_pair's_order": {"agree": 1, "disagree": 0}, "mean_difference": -0.01, "mean_absolute_difference_as_percent_of_the_mean_size": 5.1, "mean_absolute_difference_in_changes_between_atoms_as_percent_of_their_mean_size": 5.1}, "PBEsol against HSE06": {"on_each_atom's_sign": {"agree": 2, "disagree": 0}, "on_each_pair's_order": {"agree": 1, "disagree": 0}, "mean_difference": -0.015, "mean_absolute_difference_as_percent_of_the_mean_size": 16.5, "mean_absolute_difference_in_changes_between_atoms_as_percent_of_their_mean_size": 16.5}}, "median minutes for one hole on 32 CPUs, with each functional starting from the last one's orbitals": {"PBEsol": 8.3, "r²SCAN": 9.2, "HSE06": 58.0}, "run_times": ["single points of the ground state in VASP, in PBEsol, then r²SCAN, then HSE06, 2 runs (215 atoms): 5,468 to 7,142 s each on 32 vCPUs (AMD EPYC, Intel Xeon).", "single points with a core hole in VASP, in PBEsol, then r²SCAN, then HSE06, 9 runs (215 atoms): 3,521 to 6,367 s each on 32 vCPUs (AMD EPYC, Intel Xeon)."]}